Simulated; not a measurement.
{"formula": "Ra2NiTe3O12", "space_group": "R-3m", "property": "effective masses", "method": {"name": "r²SCAN+U without spin–orbit coupling or phonons, as the bare bands' conductivity masses, averaged over each edge's carriers at 300 K", "program": "The DFT code and BoltzTraP2 26.3.1"}, "notes": ["A carrier's mass is the harmonic mean over directions.", "The distance to the next band is the least at one k-point, among the states within 0.1 eV of the edge.", "The masses are averaged over magnetic domains.", "The moments are held in their order, which a real crystal may have lost at 300 K. Another order, even of nearly the same energy, can halve or double a heavy mass.", "These masses can depend strongly on the U, and with the same U two codes differed by a quarter in one of our tests. Real carriers in such a crystal may hop as small polarons, which are left out.", "The remaining notes are on the crystal's structure and ground state.", "Nearly all the compounds of Ra from which the hull is built are copies of like elements' compounds, so a missing competing phase is likelier than usual.", "In our tests on oxides of divalent Mn or Ni, the gap in r²SCAN with a U was mostly too narrow, by up to 1.8 eV.", "r²SCAN+U can choose the wrong magnetic order, or give one to a crystal that really has none."], "caution": "Some of these results are doubtful; see the notes after them.", "values": {"electron_mass_mₑ": 0.39, "electron_masses_by_direction_mₑ": {"in the ab plane": 0.4, "along c": 0.38}, "electron_density_of_states_mass_mₑ": 0.38, "effective_density_of_conduction_states_at_300_K_per_cm3": 5.9e+18, "distance_to_the_next_conduction_band_of_its_spin_eV": 1.14, "hole_mass_mₑ": 3.8, "hole_masses_by_direction_mₑ": {"in the ab plane": 4.5, "along c": 2.9}, "hole_density_of_states_mass_mₑ": 3.7, "effective_density_of_valence_states_at_300_K_per_cm3": 1.8e+20, "distance_to_the_next_valence_band_of_its_spin_eV": 0.0}, "structure": {"cell": {"a": 7.281, "c": 17.09}, "sites": [["Ra", "6c", 0, 0, 0.3655], ["Ni", "3a", 0, 0, 0], ["Te", "9d", 0.5, 0, 0.5], ["O", "18h", 0.1325, 0.8675, 0.1888], ["O", "18h", 0.1405, 0.8595, 0.9402]], "relaxed_in": "r²SCAN+U (U = 2.4 eV on Ni)", "starting_structure": "a guess, made by putting other elements into another crystal's structure, with its cell estimated from like compounds, by learned potentials and a fit to DFT's volumes"}, "ground_state": {"method": "r²SCAN+U", "program": "dft", "energy_above_hull_meV_per_atom": 17, "magnetic_order": "antiferromagnetic", "kind_of_order_is_decided_in_this_method": false}, "notes_on_the_results": {"notes": ["The magnetic cell is twice as large as the crystal's primitive cell. That folds the bands, so the next band can be the same one, brought from another wavevector.", "The remaining notes are on the crystal's structure and ground state.", "The magnetic order is undecided, since the lowest states are too close to rank with confidence. The spins lie 7.1 Å or more apart and hardly couple, so they would be paramagnetic at all but the lowest temperatures.", "The gap depends on the order: in r²SCAN+U and on the same k-points, another state, with a net moment of 2.0 μB per formula unit, has a gap that is 0.10 eV narrower."], "on_the_method": {"known_error": "We have no test on magnets or on bands as narrow as its holes', whose masses depend strongly on the functional and the U, and whose real carriers often hop as small polarons."}}, "run_times": {"this_property": ["r²SCAN+U single point with band energies, 6 runs (36 atoms, 108 k-points, spin-polarised): from 2.4 min (bands at 34 k-points) to 11 min (bands at 320 k-points) on 16 vCPUs (Intel Xeon), summing to 38 min.", "BoltzTraP2, band interpolation and Boltzmann transport (36 atoms, 10 bands, 366 irreducible k-points): 13 s on 4 vCPUs (AMD EPYC).", "Together these used 10 vCPU-hours."]}}